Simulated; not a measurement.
{"property": "hyperfine couplings of a paramagnetic defect, as ESR and ENDOR would see them", "host": "hexagonal La₂O₃", "formula": "La2O3", "defect": "Hf on a site of La next to Zr on a site of La", "symbol": "Hf_La–Zr_La", "charge": 1, "spin_S": "1/2", "method": "Every coupling is calculated by DFT, and not measured, in the plane-wave PAW program VASP 6.6.1 (a patched build), with the tensors as in Szász, Hornos, Marsman and Gali (Phys. Rev. B 88, 075202). Each is under its method's name: the screened hybrid HSE06; DD-PBE0, an unscreened hybrid with a share of 1/ε∞ = 0.225 of exact exchange (with ε∞ from r²SCAN in our DFT code); the meta-GGA r²SCAN; or the GGA PBEsol. With less exact exchange a trapped carrier tends to spread further. The cell has 120 sites, on r²SCAN's lattice from our DFT code, with the Γ point alone, a cutoff of 400 eV and the PAW files Hf_sv, La_GW, O and Zr_sv_GW. The starting structure and the spin came from an earlier search over sites, shapes and spins, in r²SCAN and HSE06 in our DFT code. HSE06 relaxed it at that spin, aiming at forces under 0.05 eV/Å. Each method was then made self-consistent at that one structure and spin, from HSE06's orbitals. The contact term includes VASP's perturbative term for the core's polarisation at O, which VASP finds with a GGA's potential in every method. It leaves out the frozen core's polarisation at Hf, La and Zr. No quadrupole coupling is given for Hf and La, as the field gradient there depends too much on the PAW file or on spin–orbit coupling. The calculation is scalar-relativistic, with no spin–orbit coupling, and so has no g shift and no orbital term. It has no vibrations either. Nuclear spins, moments and abundances are from EasySpin's table, after Stone (IAEA INDC(NDS)-0658 and 0650).", "lab_check": "For nuclei other than transition-metal guests' own, the method passed its check against 73 measured couplings of 45 centres: HSE06's median error in a coupling's size was 7%, with 65 within 30%. DD-PBE0's was 7%, r²SCAN's 10% and PBEsol's 19%. HSE06's median error in 16 measured quadrupole couplings' sizes was 8%, and 58 of 71 centres had the point group of their source's model. Signs weren't checked, and many of the measured values were read from abstracts or from others' tables. Another 8 measured centres have no finished calculation.", "known_error": "In tests in HSE06 on a few centres, the largest coupling of the atom with the most spin changed by up to 7% in a cell twice as large (5 centres, in SiC, AlN, Si₃N₄ and HfO₂), by up to 3% with a higher cutoff and finer grids (9 centres), and by under 1% when relaxed further (10). In the first two of those tests, weaker couplings changed by up to 11% and 6%. All of those were at the Γ point. For five more centres in smaller cells of InGaZnO₄, In₂O₃ and ZnO, three of them at a mean-value point, the higher cutoff and finer grids changed none by over 4%. In narrower gaps the spin reaches further, and the errors are larger: for Se⁺ in Si, in PBEsol, 512 sites on a mesh changed the nearest Si's coupling by about 20%, and a weaker one by over a factor of two. Each PAW file was tested on a few small radicals or free ions, against all-electron X2C in PySCF in the same functional, with the coupling's operator by our own code. Each isotope below has VASP's error in a for the worst test with s-like spin, and for the worst with pure p or d spin, whose a comes from polarisation alone, where there was such a test. Those errors are percentages of the all-electron HSE06 value, and a positive one lies on the side away from zero. With p or d spin, much of r²SCAN's and PBEsol's difference from HSE06 in a is this error in the core's treatment, so b and the atoms' spins compare the functionals more fairly. The field gradients weren't tested in that way. Quadrupole couplings of B, Zn, Ga, Ge and In may be somewhat off. Searching 61 defects again, with three times the random moves, found a lower state at 7 of their 183 stable charges (4%).", "definitions": "Couplings are for H = S·A·I, with the state's whole spin S, and include the sign of the isotope's magnetic moment. The isotropic part a is the contact term. The axial part b is half of the dipolar principal value of largest size, so an axial tensor has a + 2b along its axis and a − b across it. At g = 2, 28.0 MHz splits a line by 1 mT. Vzz is the electric field gradient's principal value of largest size, and η is |Vxx − Vyy|/|Vzz|. In the methods other than HSE06, b and Vzz are from the principal values whose axes lie nearest to HSE06's. An atom's spin is the net spin, in electrons, of all the space that is nearer to it than to any other atom, so a vacancy's is shared among its neighbours. The parts by angular momentum are those within its PAW sphere, which misses much of a diffuse orbital and can take in some of a neighbour's. Places are in Å from the defect's middle. They and the axes are in the Cartesian frame of the primitive cell below. A small v is a vacancy.", "notes": ["In the search this charge was never the lowest, at any Fermi level in the gap, so it would be seen only out of equilibrium, as after light or irradiation.", "A small a of Zr is rough, and wasn't used in finding the point group. The couplings were calculated with VASP's fine grid doubled. "], "structure_in_HSE06": {"in_words": "One O lies between the sites, with 1 Zr at 2.05 Å, 3 La at 2.44 to 2.80 Å and 4 O at 2.87 to 3.02 Å. One Hf lies on a 7-fold site of La, with 6 O at 2.12 to 2.14 Å. One Zr lies 0.33 Å from a 7-fold site of La, with 5 O at 2.05 to 2.16 Å. A 4-fold site of O is empty, 1.04 Å from the O, 2.70 Å from the Hf and 2.54 Å from the Zr. A host's atom between the sites, with an empty site beside it, has sometimes just swung aside, with its bonds whole.", "atoms_as_element_x_y_z_spin": ["O 0.00 0.24 -1.25 0.01", "Hf 0.00 0.75 2.36 0.01", "Zr 0.00 -1.75 -0.77 0.18", "O 1.90 -2.44 -0.34 0.07", "O -1.90 -2.44 -0.34 0.07", "O 0.00 -3.28 -2.23 0.02", "O 1.60 1.66 1.31 0.00", "O -1.60 1.66 1.31 0.00", "O 0.00 -1.10 1.29 0.06", "O 1.54 -0.16 3.53 0.00", "O -1.54 -0.16 3.53 0.00", "O 0.00 2.55 3.52 0.00", "La 1.92 1.74 -1.07 0.00", "La -1.92 1.74 -1.07 0.00", "La 0.00 0.83 -3.98 0.00", "O -2.44 -0.38 -2.63 0.00", "O 2.44 -0.38 -2.63 0.00", "O 0.00 3.01 -2.46 0.00", "La 1.84 -2.59 2.07 0.10", "La -1.84 -2.59 2.07 0.10", "La 0.00 -1.48 5.19 0.00", "La 1.90 1.90 5.22 0.00", "La -1.90 1.90 5.22 0.00", "La -1.96 -4.81 -0.95 0.04", "La 1.96 -4.81 -0.95 0.04", "O 0.00 0.74 6.00 0.00"]}, "spin_on_all_atoms_by_element": {"HSE06": {"Hf": 0.01, "La": 0.37, "O": 0.45, "Zr": 0.18}, "DD-PBE0": {"Hf": 0.01, "La": 0.37, "O": 0.45, "Zr": 0.18}, "r²SCAN": {"Hf": 0.01, "La": 0.39, "O": 0.43, "Zr": 0.17}, "PBEsol": {"Hf": 0.01, "La": 0.42, "O": 0.42, "Zr": 0.16}}, "isotopes": {"⁹¹Zr": {"I": "5/2", "γ/2π_MHz/T": -3.975, "Q_barn": -0.176, "natural_abundance_percent": 11.22, "tests_on_radicals": {"with pure d spin": {"all_electron_a_in_HSE06_MHz": 241, "VASP's_error_percent": {"HSE06": 16, "r²SCAN": 58}}, "with s-like spin": {"all_electron_a_in_HSE06_MHz": -255, "VASP's_error_percent": {"HSE06": -12, "r²SCAN": -9, "PBEsol": -10}}, "VASP's_error_in_b_in_HSE06_percent": 0}}, "¹⁷⁷Hf": {"I": "7/2", "γ/2π_MHz/T": 1.728, "Q_barn": 3.37, "natural_abundance_percent": 18.6, "tests_on_radicals": {"with pure d spin": "none", "with s-like spin": {"all_electron_a_in_HSE06_MHz": 511, "VASP's_error_percent": {"HSE06": 10, "r²SCAN": 10, "PBEsol": 12}}, "VASP's_error_in_b_in_HSE06_percent": -7}}, "¹⁷O": {"I": "5/2", "γ/2π_MHz/T": -5.774, "Q_barn": -0.0256, "natural_abundance_percent": 0.038, "tests_on_radicals": {"with s-like spin": {"all_electron_a_in_HSE06_MHz": -275, "VASP's_error_percent": {"HSE06": 3, "r²SCAN": 15, "PBEsol": 6}}, "with pure p spin": {"all_electron_a_in_HSE06_MHz": -58.8, "VASP's_error_percent": {"HSE06": 5, "r²SCAN": 69, "PBEsol": 19}}, "VASP's_error_in_b_in_HSE06_percent": 2}}, "¹³⁹La": {"I": "7/2", "γ/2π_MHz/T": 6.061, "Q_barn": 0.2, "natural_abundance_percent": 99.91, "tests_on_radicals": {"with pure d spin": "none", "with s-like spin": {"all_electron_a_in_HSE06_MHz": 2920, "VASP's_error_percent": {"HSE06": -8, "r²SCAN": -11, "PBEsol": -17}}, "VASP's_error_in_b_in_HSE06_percent": -2}}}, "about_the_shells": "No symmetry was imposed on the runs. The approximate point group has those of the crystal's operations that keep the nearby atoms within 0.07 Å (0.2 Å in a flexible network, if its bonds match), and the main spins and their couplings within 15%, in HSE06 or on a mesh if one was run. Spins and tensors are averaged over it, since the supercell and its k-point often have less symmetry than the defect. Where they split like nuclei by more than that, the group found is too low. A shell is the nuclei of one element that lie about as far from the defect's middle and whose principal values match within about 5% of the largest, by symmetry or by chance. Its values are their mean, and its place, neighbours and axis are those of one of them. Only the defect's own atoms, those with the most spin and the most strongly coupled are given, and none that lies nearly as close to the defect's image in the next cell. The values are for one frozen structure, whose spin can be gathered on fewer atoms than ESR finds. A real centre that hops or tunnels between like distortions shows their average, and one on another of the host's sites may differ.", "approximate_point_group": "Cs", "shells": [{"nucleus": "⁹¹Zr", "count": 1, "role": "the defect's own and the one with the most spin in HSE06", "place_Å": "0.00 -1.75 -0.77", "neighbours": "5 O at 2.05 to 2.16 Å", "spin_on_each_atom": {"HSE06": 0.184, "DD-PBE0": 0.183, "r²SCAN": 0.172, "PBEsol": 0.161}, "spin_in_its_sphere_in_HSE06": {"s": 0.012, "p": 0.003, "d": 0.086, "f": 0.001}, "axial_b_MHz": {"HSE06": -7.33, "DD-PBE0": -7.35, "r²SCAN": -6.73, "PBEsol": -6.78}, "principal_values_in_HSE06_MHz": [-19.6, 2.66, 2.24], "axis_of_b_in_HSE06": "0.00 0.91 -0.42", "quadrupole_coupling_eQVzz/h_MHz": {"HSE06": 47.8, "DD-PBE0": 47.7, "r²SCAN": 47.3, "PBEsol": 45.7}, "η_in_HSE06": 0.99}, {"nucleus": "¹⁷⁷Hf", "count": 1, "role": "the defect's own", "place_Å": "0.00 0.75 2.36", "from_the_nearest_atom_with_the_most_spin_Å": 4.0, "neighbours": "6 O at 2.12 to 2.14 Å", "spin_on_each_atom": {"HSE06": 0.005, "DD-PBE0": 0.005, "r²SCAN": 0.005, "PBEsol": 0.006}, "spin_in_its_sphere_in_HSE06": {"d": 0.004}, "isotropic_a_MHz": {"HSE06": 17.8, "DD-PBE0": 17.9, "r²SCAN": 17.4, "PBEsol": 19.2}, "axial_b_MHz": {"HSE06": 0.57, "DD-PBE0": 0.58, "r²SCAN": 0.57, "PBEsol": 0.55}, "principal_values_in_HSE06_MHz": [18.9, 17.3, 17.1], "axis_of_b_in_HSE06": "0.00 0.89 0.46"}, {"nucleus": "¹⁷O", "count": 1, "role": "the defect's own", "place_Å": "0.00 0.24 -1.25", "from_the_nearest_atom_with_the_most_spin_Å": 2.05, "neighbours": "1 Zr at 2.05 Å and 3 La at 2.44 to 2.80 Å", "spin_on_each_atom": {"HSE06": 0.013, "DD-PBE0": 0.013, "r²SCAN": 0.014, "PBEsol": 0.015}, "spin_in_its_sphere_in_HSE06": {"s": 0.001, "p": 0.005}, "isotropic_a_MHz": {"HSE06": -10.8, "DD-PBE0": -10.7, "r²SCAN": -10.6, "PBEsol": -9.34}, "core's_part_of_a_in_HSE06_MHz": 0.67, "axial_b_MHz": {"HSE06": -1.44, "DD-PBE0": -1.46, "r²SCAN": -1.55, "PBEsol": -1.4}, "principal_values_in_HSE06_MHz": [-13.6, -9.34, -9.32], "axis_of_b_in_HSE06": "0.00 0.95 0.31", "quadrupole_coupling_eQVzz/h_MHz": {"HSE06": 0.82, "DD-PBE0": 0.82, "r²SCAN": 0.82, "PBEsol": 0.81}, "η_in_HSE06": 0.82}, {"nucleus": "¹³⁹La", "count": 2, "place_Å": "1.84 -2.59 2.07", "from_the_nearest_atom_with_the_most_spin_Å": 3.49, "neighbours": "7 O at 2.38 to 2.89 Å", "spin_on_each_atom": {"HSE06": 0.099, "DD-PBE0": 0.099, "r²SCAN": 0.101, "PBEsol": 0.097}, "spin_in_its_sphere_in_HSE06": {"s": 0.001, "p": 0.004, "d": 0.039, "f": 0.01}, "isotropic_a_MHz": {"HSE06": 20.8, "DD-PBE0": 20.6, "r²SCAN": 26.0, "PBEsol": 28.4}, "axial_b_MHz": {"HSE06": 5.81, "DD-PBE0": 6.06, "r²SCAN": 5.71, "PBEsol": 6.11}, "principal_values_in_HSE06_MHz": [32.4, 15.5, 14.4], "axis_of_b_in_HSE06": "0.87 0.33 0.36"}, {"nucleus": "¹³⁹La", "count": 2, "place_Å": "-3.99 -1.46 -1.00", "from_the_nearest_atom_with_the_most_spin_Å": 4.0, "neighbours": "7 O at 2.39 to 2.65 Å", "spin_on_each_atom": {"HSE06": 0.005, "DD-PBE0": 0.005, "r²SCAN": 0.007, "PBEsol": 0.008}, "spin_in_its_sphere_in_HSE06": {"d": 0.003, "f": 0.001}, "isotropic_a_MHz": {"HSE06": 19.3, "DD-PBE0": 19.5, "r²SCAN": 18.2, "PBEsol": 19.6}, "axial_b_MHz": {"HSE06": 0.49, "DD-PBE0": 0.49, "r²SCAN": 0.52, "PBEsol": 0.42}, "principal_values_in_HSE06_MHz": [20.3, 19.3, 18.4]}, {"nucleus": "¹³⁹La", "count": 2, "place_Å": "-3.93 -6.04 2.10", "from_the_nearest_atom_with_the_most_spin_Å": 6.49, "neighbours": "7 O at 2.36 to 2.79 Å", "spin_on_each_atom": {"HSE06": 0.003, "DD-PBE0": 0.003, "r²SCAN": 0.004, "PBEsol": 0.005}, "spin_in_its_sphere_in_HSE06": {"d": 0.002, "f": 0.001}, "isotropic_a_MHz": {"HSE06": 14.2, "DD-PBE0": 14.4, "r²SCAN": 13.9, "PBEsol": 15.4}, "axial_b_MHz": {"HSE06": -0.25, "DD-PBE0": -0.25, "r²SCAN": -0.29, "PBEsol": -0.27}, "principal_values_in_HSE06_MHz": [14.7, 14.3, 13.7]}, {"nucleus": "¹³⁹La", "count": 1, "place_Å": "0.00 -6.01 2.03", "from_the_nearest_atom_with_the_most_spin_Å": 5.09, "neighbours": "7 O at 2.39 to 2.83 Å", "spin_on_each_atom": {"HSE06": 0.038, "DD-PBE0": 0.039, "r²SCAN": 0.041, "PBEsol": 0.045}, "spin_in_its_sphere_in_HSE06": {"p": 0.001, "d": 0.015, "f": 0.005}, "isotropic_a_MHz": {"HSE06": -10.6, "DD-PBE0": -10.6, "r²SCAN": -11.1, "PBEsol": -4.72}, "axial_b_MHz": {"HSE06": 2.27, "DD-PBE0": 2.39, "r²SCAN": 2.49, "PBEsol": 2.8}, "principal_values_in_HSE06_MHz": [-13.6, -12.2, -6.05], "axis_of_b_in_HSE06": "0.00 0.90 -0.44"}, {"nucleus": "¹⁷O", "count": 2, "place_Å": "1.90 -2.44 -0.34", "from_the_nearest_atom_with_the_most_spin_Å": 2.07, "neighbours": "1 Zr at 2.07 Å and 3 La at 2.40 to 2.44 Å", "spin_on_each_atom": {"HSE06": 0.069, "DD-PBE0": 0.069, "r²SCAN": 0.065, "PBEsol": 0.059}, "spin_in_its_sphere_in_HSE06": {"p": 0.017}, "isotropic_a_MHz": {"HSE06": -3.09, "DD-PBE0": -2.96, "r²SCAN": -5.3, "PBEsol": -0.78}, "core's_part_of_a_in_HSE06_MHz": 3.16, "axial_b_MHz": {"HSE06": -4.61, "DD-PBE0": -4.62, "r²SCAN": -4.69, "PBEsol": -3.67}, "principal_values_in_HSE06_MHz": [-12.3, 1.69, 1.35], "axis_of_b_in_HSE06": "0.70 0.60 -0.37", "quadrupole_coupling_eQVzz/h_MHz": {"HSE06": -0.62, "DD-PBE0": -0.61, "r²SCAN": -0.58, "PBEsol": -0.52}, "η_in_HSE06": 0.93}], "agreement_between_methods": {"about": "Each is against HSE06. The overlap is 1 − Σ|s − s′|/Σ(|s| + |s′|) over all atoms, and is 1 where their spins are the same. The counts and the mean are over the shells above that have a principal value of 5 MHz or more in HSE06, and the mean is of the changes' sizes, in the principal value whose axis lies nearest to that of HSE06's largest. DD-PBE0 has nearly HSE06's share of exact exchange in this host, so their agreement is little test.", "DD-PBE0": {"overlap_of_the_atoms'_spins": 1.0, "shells_with_the_same_sign_of_a": "8 of 8", "same_strongest_shell": true, "mean_change_in_the_largest_principal_value_percent": 1}, "r²SCAN": {"overlap_of_the_atoms'_spins": 0.97, "shells_with_the_same_sign_of_a": "8 of 8", "same_strongest_shell": true, "mean_change_in_the_largest_principal_value_percent": 7}, "PBEsol": {"overlap_of_the_atoms'_spins": 0.93, "shells_with_the_same_sign_of_a": "8 of 8", "same_strongest_shell": true, "mean_change_in_the_largest_principal_value_percent": 16}}, "host_crystal": {"space_group": "P-3m1", "primitive_cell_Å": ["3.9352 0.0000 0.0000", "-1.9676 3.4080 0.0000", "0.0000 0.0000 6.1270"], "supercell_matrix": [[2, 4, 0], [2, -2, 0], [-1, -2, -2]], "nearest_image_Å": 13.6}, "run_times": ["a rough start in PBEsol or PBEsol+U, an HSE06 relaxation, and the couplings in HSE06 and then in the three other methods, in VASP (120 atoms): 14,635 s on 16 vCPUs (Intel Xeon)."]}